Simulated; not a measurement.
{"formula": "BaGaAlSe4", "space_group": "P4/nbm", "property": "Bader charges", "method": {"name": "r²SCAN+rVV10, with Bader's analysis of the density", "program": "our DFT code", "known_error": "In our tests on over 100 crystals, our DFT code's and VASP's mean charges of an element differed by 0.01 e in the median, and by about 0.3 e at most, in perchlorates, where our DFT code's match a calculation with all the electrons."}, "notes": ["A Bader charge is not an oxidation state: in a salt it's usually smaller, and in an alloy it also counts how the atoms share the space.", "Our own script averages the atoms' charges, and gives any maximum of the density on a bond between two like atoms of a non-metal or metalloid to those atoms.", "The remaining notes are on the crystal's structure and ground state.", "The gap in r²SCAN+rVV10 is typically 20 to 30% too narrow, by our tests."], "structure": {"origin_choice": 2, "cell": {"a": 8.032, "c": 6.203}, "sites": [["Ba", "2a", 0.25, 0.25, 0], ["Ga", "2d", 0.75, 0.25, 0.5], ["Al", "2c", 0.75, 0.25, 0], ["Se", "8m", 0.0876, 0.9124, 0.2482]], "relaxed_in": "r²SCAN+rVV10", "starting_structure": "a calculated one, made by putting other elements into a structure from the Materials Project or the Crystallography Open Database and relaxing it with the learned potential PET-OMat"}, "values": {"mean_charges_e": {"Ba": 1.51, "Ga": 1.12, "Al": 2.22, "Se": -1.21}, "mean_basin_volumes_Å3": {"Ba": 27.9, "Ga": 13.9, "Al": 6.0, "Se": 37.1}}, "ground_state": {"method": "r²SCAN+rVV10", "program": "our DFT code", "energy_above_hull_meV_per_atom": 6, "magnetic_order": "none"}, "run_times": {"this_property": ["Our DFT code, r²SCAN+rVV10 single point with Bader charges (14 atoms, 96 k-points): 38 s on 4 vCPUs (AMD EPYC)."]}}